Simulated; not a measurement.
{"title": "Later ligand exchange, on amorphous SiO₂ with 4.1 OH per nm²: first SiMe(NMe₂)₃ binds at O–H and loses NMe₂ as HNMe₂; and in this step the grafted group loses NMe₂ as HNMe₂ to another O–H", "sort": "later ligand exchange", "process": "Steps of this sort occur in a precursor's half-cycle of atomic layer deposition. These molecules and this surface are one of many combinations that were calculated for comparison, and need not be a working process.", "equation": "O–H* + O–SiMe(NMe₂)₂* → (O)₂SiMe(NMe₂)* + HNMe₂", "notation": "A star marks what is bound to the surface. The atoms before a grafted atom count the surface's hydrogens that its ligands have taken, and it may be bonded to more. Me is methyl and NMe₂ is dimethylamido.", "surface": "amorphous SiO₂ with 4.1 OH per nm², carrying the product of O–H* + SiMe(NMe₂)₃ → O–SiMe(NMe₂)₂* + HNMe₂. Its Si atom is bonded to one O of the face's own", "molecules": ["SiMe(NMe₂)₃, tris(dimethylamino)(methyl)silane", "HNMe₂, dimethylamine"], "series": [{"series": "on amorphous SiO₂ with 4.1 OH per nm²: first MMe(NMe₂)₃ binds at O–H and loses NMe₂ as HNMe₂; and in this step the grafted group loses NMe₂ as HNMe₂ to another O–H", "what_changes": "the central atom M", "here": "Si"}, {"series": "on amorphous SiO₂ with 4.1 OH per nm²: first SiMeL₃ binds at O–H and loses L as HL; and in this step the grafted group loses L as HL to another O–H", "what_changes": "the ligand L", "here": "NMe₂"}, {"series": "on amorphous SiO₂ with 4.1 OH per nm²: first a precursor of Si binds at O–H and loses NMe₂ as HNMe₂; and in this step the grafted group loses NMe₂ as HNMe₂ to another O–H", "what_changes": "the rest of the precursor", "here": "SiMe(NMe₂)₃"}, {"series": "on amorphous SiO₂ with 4.1 OH per nm²: SiMe(NMe₂)₃ loses one NMe₂ after another, the first as it arrives from the gas", "what_changes": "the number of ligands already lost", "here": 1}], "method": {"slab": "The slab was cut from a glass that the learned potential PET-MAD-S 1.6 quenched from the melt, and that r²SCAN+rVV10 relaxed to zero stress. Its lower part is held, and the cut bonds there are capped with H or OH. That potential chose which silanols to condense, and annealed the top, and r²SCAN+rVV10 then chose among several forms. This is one patch of 1.5 nm² of one glass, whose sites differ from each other and from other patches'. It has strained small rings, and hollows about 5 Å deep. The first exchange was kept to silanols with another Si's within 3.2 Å, so that a second is in reach. For this record DFT relaxed all but the 34 held atoms of the slab's 123 (Si₃₀C₅H₂₆N₂O₆₀), in a periodic cell of 12.05 by 12.04 Å at 91° (1.45 nm²) that is 27.5 Å high. Any DFT that went into making the slab beforehand, as for its lattice constants, was done in our DFT code, another plane-wave PAW code.", "dft": "Plane-wave PAW DFT in VASP 6.6.1, with a cutoff of 500 eV, the Γ point alone, Gaussian smearing of 0.01 eV and a dipole correction. Each gas is one molecule in a box, at the same cutoff. The PAW datasets are VASP's C_GW_new, H_GW, N_GW_new, O_GW_new and Si, whose projectors are applied in real space on slabs. Structures were converged on r²SCAN+rVV10's own forces, to 0.03 eV/Å unless a doubt says otherwise, by our optimiser, in which a learned potential only chooses the next point. Each energy is then a single point from a fresh start, with its total moment held at a whole number. Where a closed shell on a slab had orbitals that polarise easily, or a narrow gap, a start with opposed moments was tried too, and a triplet if that won, if the gap was narrow or, in r²SCAN+rVV10, if one atom had filled and empty levels close together. A molecule with a small gap was tried at other total moments. Other methods began from r²SCAN+rVV10's moments, and on a slab kept an open shell's total. The lowest state is given, and that search can miss a lower one. The values in HSE06-D3(BJ), rev-vdW-DF2 and RPBE are such single points on r²SCAN+rVV10's structures, and not those methods' own minima or saddles. RPBE has no dispersion term, so can put a state that dispersion binds, as it does a large adsorbed molecule, far too high. Short launches in RPBE start each run, seed its spins, and print the charges of r²SCAN+rVV10's orbitals, which they then hold still. Their energies and forces, of which VASP can warn, aren't used.", "search": "Paths were searched with the potential PET-MAD (PET-MAD-S 1.6, learned from r²SCAN without spin), with D3(BJ) added. From 4 choices of reacting atoms it relaxed 224 poses with the bonds half made, tried to climb from 32 of them to saddles, and drove the bonds from 20 other starts, and found 42 paths, repeats included. A second learned potential made 169 further searches for saddles. The path that is given began as the second potential's proposal. 9 of the lowest paths were then tried in DFT. The record gives one that runs downhill from the gas if there is one, and otherwise the lowest, preferring those without side reactions. Each saddle has a negative curvature in DFT, and was followed down on both sides. A lower path, or another reaction altogether, may exist.", "clusters": "A value “on a cluster” is the slab's in HSE06-D3(BJ), plus the named method's less HSE06-D3(BJ)'s on C3H16N2O2Si2, which is cut from each structure around the reacting atoms, with H on its 6 cut bonds. A gas is its own cluster. Those runs are PySCF's, all-electron and scalar-relativistic (X2C), with density fitting and no counterpoise correction. The functionals are in x2c-TZVPPall with added diffuse functions, and the VV10 and rVV10 terms are evaluated on densities that were converged without them. CCSD(T) is on restricted Hartree–Fock orbitals in x2c-TZVPPall, with a frozen core, and without the empty natural orbitals that MP2 and HSE06 hardly fill. MP2 adds those orbitals and the step to x2c-QZVPPall with diffuse functions, without extrapolating. Whatever the cluster leaves out, such as most of a molecule's binding by dispersion, stays the hybrid's. As a test of the cut, the change from r²SCAN+rVV10 to HSE06-D3(BJ) in the barrier differs by 0.01 eV between cluster and slab, or 1% of that value. In six other cases, ωB97M-V's values on a cluster lay a mean 0.07 eV (6%) from its values on the whole slab in our DFT code, mostly binding more, and 0.19 eV (25%) for one adsorption.", "zero_point_terms": "They are harmonic, from the vibrations of 19 atoms at and around the reacting bonds, with all the others held. Each is for r²SCAN+rVV10's own states, and needn't suit a method whose value is between others. DFT's are from central differences of 0.03 Å, which soften the turning of an X–H, so that a free H₂'s or HF's reads up to about 200i cm⁻¹. "}, "known_errors": ["This sort of step missed our check against measurements. Against 4 measured apparent activation energies, of silanes with silica's OH and of water with Al–CH₃, with zero-point terms added, r²SCAN+rVV10 was off by 0.27 eV on average (31% of their mean size), and too low in 2. On the same structures the error was 0.26 eV (30%) in HSE06-D3(BJ), 0.28 eV (33%) in rev-vdW-DF2, 0.48 eV (56%) in RPBE. Of 5 differences over 0.3 eV between those cases, r²SCAN+rVV10 had the right sign in 3, and was off by 0.45 eV (55%) on average. One reference was measured in supercritical CO₂, and one is our slope through two measured rates. No barrier of a metal precursor, or on a nitride, was checked. As a rough test of energies, one molecule's ligand exchanges in r²SCAN+rVV10 released this share of a whole cycle's measured heat, which includes the film's condensation: 72% for Al₂O₃. These checks, and any counts of repeated searches, are from calculations in our DFT code, another code. On our DFT code's structures for 81 cases, VASP's barriers and energies differed from that code's by a mean 0.016 eV in r²SCAN+rVV10 (1.4% of their mean size), by 0.009 eV or less in HSE06-D3(BJ) and RPBE (under 1%), and by 0.031 eV in rev-vdW-DF2 (3%). In the 38 quickest of 64 cases that were repeated whole, r²SCAN+rVV10's values differed by a median 0.013 eV (1%). But three of those searches ended with another path or site, and had values up to fourfold, or 1.5 eV, apart.", "In 97 random steps of this kind, searched with one potential, a second search with twice the tries found a path more than 0.1 eV lower, or one with no barrier, in 16, where barriers averaged 0.9 eV. Three slower ones hadn't ended, and neither search can find a mechanism that wasn't among its routes.", "In our DFT code, a finer k-mesh moved barriers and reaction energies by under 0.01 eV on average (under 1%), and by 0.17 eV at most.", "Energies are electronic ones, extrapolated to no smearing, with no zero-point, thermal or entropy terms and no spin–orbit coupling. They hold for this slab and coverage, and the slab's size wasn't varied for this case."], "doubts": ["Some of these results are doubtful; see the notes after them."], "reacting_bonds": {"site_and_mechanism": "at an OH bonded to one Si, with that group's own hydrogen", "bonds_to_form": ["H97–N107", "Si101–O96"], "bonds_to_break": ["O96–H97"], "bonds_free_to_break_or_stay": ["Si101–N107"]}, "outcome": "One saddle was found on the path.", "values": [{"quantity": "barrier", "definition": "The energy of the saddle less that of the surface before the step. The path itself starts 0.19 eV above the latter, and no barrier between those two was calculated.", "eV": {"r²SCAN+rVV10": 0.93, "CCSD(T) on a cluster": 1.02, "HSE06-D3(BJ)": 1.05, "rev-vdW-DF2": 0.91, "RPBE": 0.93, "ωB97M-V on a cluster": 0.98}, "agreement": "The slab's 3 methods with dispersion span 0.14 eV, or 15% of r²SCAN+rVV10's value.", "zero_point_term_to_add_eV": {"r²SCAN+rVV10": 0.1}}, {"quantity": "reverse barrier", "definition": "The energy of the saddle less that of the path's end.", "eV": {"r²SCAN+rVV10": 0.82, "CCSD(T) on a cluster": 0.9, "HSE06-D3(BJ)": 0.9, "rev-vdW-DF2": 0.75, "RPBE": 1.13, "ωB97M-V on a cluster": 0.86}, "agreement": "The slab's 3 methods with dispersion span 0.15 eV, or 18% of r²SCAN+rVV10's value.", "zero_point_term_to_add_eV": {"r²SCAN+rVV10": 0.09}}, {"quantity": "reaction energy", "definition": "The energy of the products apart less that of the surface before the step. It's negative where the step releases energy. The surface after was relaxed from this path's end, and may not be in its lowest form.", "eV": {"r²SCAN+rVV10": 0.39, "CCSD(T) on a cluster": 0.37, "HSE06-D3(BJ)": 0.41, "rev-vdW-DF2": 0.42, "RPBE": -0.35, "ωB97M-V on a cluster": 0.38}, "agreement": "The slab's 3 methods with dispersion agree on the sign, and span 0.03 eV, or 8% of r²SCAN+rVV10's value. RPBE, without dispersion, has the opposite sign to r²SCAN+rVV10.", "zero_point_term_to_add_eV": {"r²SCAN+rVV10": 0.0}}, {"quantity": "reaction energy before anything leaves", "definition": "The energy of the path's end less that of the surface before the step.", "eV": {"r²SCAN+rVV10": 0.11, "CCSD(T) on a cluster": 0.12, "HSE06-D3(BJ)": 0.14, "rev-vdW-DF2": 0.17, "RPBE": -0.2, "ωB97M-V on a cluster": 0.11}, "agreement": "The slab's 3 methods with dispersion agree on the sign, and span 0.06 eV, or 55% of r²SCAN+rVV10's value. RPBE, without dispersion, has the opposite sign to r²SCAN+rVV10.", "zero_point_term_to_add_eV": {"r²SCAN+rVV10": 0.01}}, {"quantity": "desorption energy of what leaves", "definition": "The energy of the products apart less that of the path's end. It includes the surface's relaxation afterwards, and no barrier to it was searched for.", "eV": {"r²SCAN+rVV10": 0.28, "CCSD(T) on a cluster": 0.25, "HSE06-D3(BJ)": 0.27, "rev-vdW-DF2": 0.25, "RPBE": -0.16, "ωB97M-V on a cluster": 0.27}, "agreement": "The slab's 3 methods with dispersion agree on the sign, and span 0.03 eV, or 11% of r²SCAN+rVV10's value. RPBE, without dispersion, has the opposite sign to r²SCAN+rVV10.", "zero_point_term_to_add_eV": {"r²SCAN+rVV10": -0.01}}], "notes": ["Where two minima follow each other on the path, the saddle between them wasn't located. They can differ in conformation or in bonding.", "A separate search over sites and conformers found no product of this equation alone that lies more than 0.05 eV below this path's.", "No rate is given, since the barrier or the vibrations that were calculated don't support one.", "HSE06-D3(BJ)'s exact exchange is on VASP's coarser grid (PRECFOCK = Fast). "], "states": {"about": "All of these are r²SCAN+rVV10's, unless a key names another method. An atom's number is its place in the cell, and a bonded neighbour is any atom within about 1.3 times the sum of the covalent radii, which at a saddle can be a mere contact. Energies count from the surface before the step, with any arriving gas far away. An imaginary wavenumber is from DFT's curvature along a direction that the optimiser's model gave, so its size is roughly a lower limit. Stiff vibrations are the harmonic ones above 1300 cm⁻¹, of the atoms around the reacting bonds alone. A slab's gap and edges are those of the whole thin slab at its k-points, surface states and underside included, so they aren't the material's own. Where a molecule has no bound empty level, its LUMO is a state of its box. The dipole is the whole cell's, and is positive where its positive end is on top. Bader's charges are from VASP's smooth valence density, in basins that critic2 found, and in tests lay up to 0.23 e from those of our DFT code (about 6% of Si's, and 10% of H's). ", "in_order": [{"state": "the surface before the step", "is": "a minimum", "energy_eV": 0.0, "lengths_Å": {"H97–N107": 4.65, "Si101–O96": 4.23, "O96–H97": 0.97, "Si101–N107": 1.7}, "bonded_neighbours_Å": {"O96": "H97 0.97, Si72 1.63", "H97": "O96 0.97", "Si101": "O100 1.67, N107 1.70, N116 1.75, C102 1.85", "N107": "C106 1.46, C108 1.46, Si101 1.70"}, "bader_charges_e": {"O96": -1.48, "H97": 0.68, "Si101": 3.04, "N107": -1.58}, "gap_eV": {"r²SCAN+rVV10": 4.17, "HSE06-D3(BJ)": 5.07}, "band_edges_from_the_vacuum_eV": {"r²SCAN+rVV10": {"highest_filled": -5.61, "lowest_empty": -1.43}, "HSE06-D3(BJ)": {"highest_filled": -6.3, "lowest_empty": -1.23}}, "dipole_e_Å": -0.11}, {"state": "the path's start", "is": "a minimum", "energy_eV": 0.19, "lengths_Å": {"H97–N107": 1.7, "Si101–O96": 3.43, "O96–H97": 1.01, "Si101–N107": 1.74}}, {"state": "the saddle", "is": "a saddle", "energy_eV": 0.93, "lengths_Å": {"H97–N107": 1.03, "Si101–O96": 2.24, "O96–H97": 2.19, "Si101–N107": 1.94}, "angles_deg": {"O96–H97–N107": 100, "Si101–N107–H97": 110, "H97–O96–Si101": 68, "N107–Si101–O96": 76}, "bonded_neighbours_Å": {"O96": "Si72 1.59, Si101 2.24", "H97": "N107 1.03", "Si101": "O100 1.63, O96 2.24, N116 1.75, N107 1.94, C102 1.85", "N107": "H97 1.03, C108 1.48, C106 1.49, Si101 1.94"}, "bader_charges_e": {"O96": -1.55, "H97": 0.53, "Si101": 3.03, "N107": -1.39}, "gap_eV": {"r²SCAN+rVV10": 4.12, "HSE06-D3(BJ)": 4.95}, "dipole_e_Å": 0.45}, {"state": "intermediate 1", "is": "a minimum", "energy_eV": 0.92, "lengths_Å": {"H97–N107": 1.03, "Si101–O96": 2.0, "O96–H97": 2.23, "Si101–N107": 1.99}}, {"state": "the path's end", "is": "a minimum", "energy_eV": 0.11, "lengths_Å": {"H97–N107": 1.01, "Si101–O96": 1.69, "O96–H97": 3.44, "Si101–N107": 3.62}, "bonded_neighbours_Å": {"O96": "Si72 1.63, Si101 1.69", "H97": "N107 1.01", "Si101": "O100 1.66, O96 1.69, N116 1.69, C102 1.84", "N107": "H97 1.01, C106 1.45, C108 1.45"}, "bader_charges_e": {"O96": -1.62, "H97": 0.44, "Si101": 3.08, "N107": -1.16}, "gap_eV": {"r²SCAN+rVV10": 3.58, "HSE06-D3(BJ)": 4.53}, "dipole_e_Å": -0.23}, {"state": "the surface after the step", "is": "a minimum", "lengths_Å": {"Si101–O96": 1.68}, "stiff_vibrations_per_cm": [1432, 1450, 3030, 3116, 3133], "bonded_neighbours_Å": {"O96": "Si72 1.64, Si101 1.68", "Si101": "O100 1.65, O96 1.68, N116 1.69, C102 1.84"}, "bader_charges_e": {"O96": -1.63, "Si101": 3.08}, "gap_eV": {"r²SCAN+rVV10": 4.01, "HSE06-D3(BJ)": 4.92}, "band_edges_from_the_vacuum_eV": {"r²SCAN+rVV10": {"highest_filled": -5.59, "lowest_empty": -1.58}, "HSE06-D3(BJ)": {"highest_filled": -6.29, "lowest_empty": -1.38}}, "dipole_e_Å": -0.25}, {"state": "the leaving gas", "is": "a molecule of C₂H₇N", "lengths_Å": {"H97–N107": 1.01}, "bonded_neighbours_Å": {"H97": "N107 1.01", "N107": "H97 1.01, C106 1.45, C108 1.45"}, "bader_charges_e": {"H97": 0.4, "N107": -1.14}, "homo_lumo_gap_eV": {"r²SCAN+rVV10": 5.13, "HSE06-D3(BJ)": 5.61}}]}, "structures": {"about": "Positions in Å of the reacting groups and the atoms that hold them, with the vacuum along +z. The slab is periodic in its plane, so two bonded atoms may be printed a cell apart. The minima and saddles are r²SCAN+rVV10's.", "the path's start": "Si72 8.21 6.52 14.73; O96 8.21 5.22 15.69; H97 8.74 5.37 16.54; O100 11.33 5.41 15.89; Si101 11.13 5.07 17.48; C102 11.11 3.22 17.59; C106 8.69 4.89 18.87; N107 9.57 5.66 17.99; C108 9.41 7.10 18.19; H109 8.92 5.05 19.93; H110 7.65 5.20 18.70; H111 8.75 3.82 18.65; H112 8.41 7.42 17.88; H113 9.56 7.38 19.24; H114 10.15 7.65 17.59; N116 12.37 5.86 18.33", "the saddle": "Si72 8.35 6.28 14.69; O96 8.69 5.03 15.60; H97 8.29 6.65 17.01; O100 11.20 5.65 16.05; Si101 10.23 5.11 17.23; C102 9.93 3.28 17.34; C106 7.85 5.61 18.67; N107 8.84 6.33 17.82; C108 9.35 7.55 18.50; H109 8.36 5.21 19.55; H110 7.07 6.30 18.98; H111 7.41 4.80 18.09; H112 8.51 8.23 18.67; H113 9.82 7.27 19.44; H114 10.08 8.04 17.86; N116 11.29 5.37 18.60", "the path's end": "Si72 8.27 6.55 14.73; O96 8.49 5.30 15.75; H97 6.44 3.65 17.98; O100 11.05 5.52 15.94; Si101 9.74 5.15 16.88; C102 9.92 3.40 17.41; C106 6.42 3.83 20.00; N107 6.71 4.34 18.67; C108 6.02 5.59 18.40; H109 6.82 4.52 20.75; H110 5.34 3.72 20.21; H111 6.90 2.86 20.14; H112 4.93 5.54 18.57; H113 6.42 6.38 19.05; H114 6.19 5.90 17.36; N116 9.61 6.20 18.19"}, "notes_on_the_results": {"doubts": ["Another proposed path, which might be lower, came to nothing in DFT. The path has a hump, at which no saddle was found."]}, "run_times": ["search for the lowest product with the learned potential PET-MAD and D3(BJ), 2 runs (123 to 133 atoms): 716 to 1,009 s each on 16 vCPUs (AMD EPYC).", "first guesses at the step's saddles with the learned potential PET-MAD and D3(BJ), 2 runs (123 to 133 atoms): 562 to 719 s each on 16 vCPUs (AMD EPYC).", "relaxations with a learned potential, and not DFT, 2 runs (113 to 123 atoms): 19 to 91 s each on one shared H100.", "checks of the proposed structures with the learned potential PET-MAD and D3(BJ), 3 runs (123 to 133 atoms): 56 to 174 s each on 8 vCPUs (AMD EPYC, Intel Xeon).", "search for the step's paths with the learned potential PET-MAD and D3(BJ) (123 atoms): 3,854 s on 16 vCPUs (AMD EPYC).", "searches for saddles and their ends with a learned potential, and not DFT, 3 runs (123 atoms): 21 to 188 s each on one shared H100.", "single points of a molecule or a capped cluster in HSE06-D3(BJ), ωB97M-V, r²SCAN+rVV10, in a triple-zeta basis, in PySCF, 5 runs (10 to 25 atoms): 28 to 222 s each on 8 vCPUs (AMD EPYC).", "CCSD(T) of a molecule or a capped cluster in a triple-zeta basis, with MP2 in a quadruple-zeta one, in PySCF, 3 runs (25 atoms): 732 to 1,307 s each on 16 vCPUs (AMD EPYC).", "CCSD(T) of a molecule or a capped cluster in a triple-zeta basis, with MP2 in a quadruple-zeta one, in PySCF, 2 runs (10 to 15 atoms): 22 to 168 s each on 8 vCPUs (AMD EPYC)."]}